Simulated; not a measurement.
{"material": "amorphous Sb₁₈Te₈₂", "family": "selector and phase-change alloys", "design": {"base": "Te", "second": "Sb", "second_percent": 18, "third": null, "third_percent": 0, "fourth": null, "fourth_percent": 0}, "nominal_atomic_percent": {"Sb": 18.0, "Te": 82.0}, "method": "One cell of this glass. A learned potential (a NEP) made a melt of about 100 atoms at 1400 K. The DFT code then cooled it on r²SCAN+rVV10's own forces, from 1200 to 300 K at 14 K/ps under 0.3 GPa, at Γ, with large-core PAW datasets, a cutoff of 300 eV, a smearing of 0.15 eV, steps of 12 fs and a loose convergence of the electrons. It then relaxed the atoms and the volume at 0 K, with its usual datasets. One cell's values scatter about the glass's. The load was chosen to bring six trial glasses near their measured densities when a learned potential cooled them. So fast a quench leaves more disorder than a real glass has, and the composition may really crystallise or unmix. The DFT code calculated the cells in r²SCAN+rVV10 at Γ, without spin. A cell counts as relaxed if no force is over 0.15 eV/Å. A learned potential proposes how the ions follow a strain or a field, and directions in which it slides are pinned. That can leave one cell's modulus a fifth too high. The moduli are Voigt's averages, an upper bound. Neighbours are counted within 0.4 Å of the sum of their covalent radii but not across four-membered rings, and their means are over the atoms. The mean bond length averages each kind of bond's median. The formation energy is from the elements' crystals, in the same build and at the same cutoff but on their own k-meshes, with no correction. The electrons' responses are plain r²SCAN's. ε∞ and the Born charges are by perturbation theory, on a shifted 2×2×2 mesh. The spectrum is the DFT code's, of independent electrons on a 2×2×2 mesh, with the empty bands raised by HSE06's shift. Tauc's line is fitted where α is 100,000 to 400,000 per cm. The index is at 1550 nm, from that spectrum alone. The index leaves out the defects' absorption, below the Tauc gap or under 0.25 eV in r²SCAN. From that cut up to the foot of the range of Tauc's fit, or to 0.2 eV above the cut if that is higher, ε₂ is capped by a curve of Tauc's form, (1 − cut/E)², which is scaled to meet the spectrum there, so that ε₂ falls to zero with no step. That shape is a choice. The cut, and the share of ε₂ that the cap keeps, are the whole glass's. A nearly gapless cell's index can be a fifth from the others'. The gap between a cell's HSE06 levels is left out where its gap at Γ in r²SCAN+rVV10 is under 0.25 eV, as such a cell may have a lower state with spin.", "check_against_measurements": "None of these values has been checked against measurements.", "atoms_in_the_cell": {"Sb": 18, "Te": 82}, "density_g_per_cm3": 5.691, "youngs_modulus_gpa": null, "mean_coordination": 2.42, "mean_bond_length_angstrom": 2.861, "formation_energy_ev_per_atom": 0.068, "refractive_index": 4.614, "tauc_gap_ev": 0.745, "bulk_modulus_gpa": null, "shear_modulus_gpa": null, "hse06_gap_between_levels_at_gamma_ev": null, "failures": ["It gave no response to a field. Its gap in r²SCAN is under 0.25 eV, at Γ or on a 2×2×2 mesh, which is too narrow for a response to a field."], "structure_relaxed_by_dft": {"cubic_cell_side_angstrom": 15.456, "positions_angstrom": {"Sb": [[11.69, 2.155, 14.014], [4.787, 3.054, 0.921], [0.797, 8.873, 7.561], [14.747, 1.607, 9.577], [11.2, 5.234, 3.955], [4.14, 15.17, 3.051], [1.032, 1.794, 1.817], [4.309, 5.341, 11.12], [4.18, 7.305, 2.518], [14.475, 9.675, 1.338], [0.332, 5.75, 12.066], [4.686, 8.907, 7.872], [7.976, 7.008, 6.224], [13.132, 11.4, 7.287], [9.403, 9.662, 11.438], [14.8, 15.075, 13.332], [8.356, 5.708, 10.384], [13.731, 4.126, 1.319]], "Te": [[2.155, 9.623, 12.146], [11.426, 3.726, 10.119], [0.861, 8.181, 15.26], [12.297, 0.033, 12.062], [8.586, 1.185, 1.254], [3.113, 13.356, 1.159], [6.955, 14.365, 1.232], [10.702, 8.989, 6.693], [6.456, 9.342, 5.609], [12.56, 6.605, 13.01], [5.335, 14.513, 13.463], [11.257, 11.643, 10.19], [5.997, 5.65, 0.689], [13.594, 6.33, 10.343], [13.955, 12.194, 0.289], [2.365, 5.414, 7.771], [11.903, 6.411, 6.652], [8.136, 11.41, 7.239], [6.612, 0.472, 5.925], [3.16, 11.829, 10.809], [7.565, 4.441, 2.866], [10.963, 4.086, 1.049], [10.472, 12.595, 1.644], [8.072, 9.634, 0.525], [2.897, 3.394, 14.383], [5.99, 10.648, 1.959], [14.36, 9.884, 5.117], [9.723, 4.129, 13.026], [6.669, 10.922, 9.558], [2.551, 15.162, 7.586], [1.846, 5.913, 1.866], [5.278, 13.642, 5.131], [6.199, 6.275, 8.535], [9.702, 2.253, 5.237], [2.564, 0.33, 15.326], [11.637, 0.842, 6.726], [12.423, 13.253, 3.474], [9.62, 13.361, 8.772], [13.424, 14.625, 8.875], [13.829, 3.52, 4.242], [11.792, 9.328, 13.051], [6.198, 5.028, 5.179], [14.868, 12.272, 12.965], [9.532, 1.77, 9.526], [3.218, 3.762, 3.228], [3.819, 6.15, 13.796], [1.934, 3.785, 10.735], [12.904, 3.312, 7.671], [1.402, 0.07, 3.972], [10.855, 13.401, 5.92], [13.758, 0.971, 0.998], [13.325, 6.779, 2.854], [8.336, 13.195, 3.336], [2.271, 7.746, 9.899], [3.531, 9.442, 0.832], [4.885, 1.103, 8.116], [5.901, 2.934, 11.134], [15.069, 6.114, 7.293], [0.551, 12.873, 10.179], [3.136, 7.357, 5.873], [8.186, 11.553, 13.956], [10.638, 9.657, 3.989], [7.291, 2.784, 13.486], [14.55, 10.153, 9.499], [3.017, 10.869, 4.589], [9.146, 7.411, 3.3], [3.011, 11.318, 7.369], [7.777, 7.256, 12.766], [10.067, 15.407, 14.715], [5.246, 8.502, 12.465], [12.777, 0.921, 3.681], [1.274, 0.029, 11.251], [14.907, 13.619, 6.61], [0.514, 11.926, 4.083], [8.228, 3.137, 7.525], [7.187, 14.792, 11.432], [12.129, 8.178, 0.687], [14.403, 3.737, 13.49], [10.298, 7.63, 9.66], [0.713, 1.715, 7.154], [5.493, 11.667, 13.281], [5.771, 13.766, 9.339]]}}, "notes_on_the_results": {"why_null": "Values of hse06_gap_between_levels_at_gamma_ev that aren't known to be sound are left out. Values of youngs_modulus_gpa, bulk_modulus_gpa and shear_modulus_gpa that aren't known to be sound are left out."}, "run_times": ["melt and quench on a learned NEP in LAMMPS, and an anneal on PET-MAD-S 1.6, of which only 4 hot melts are used here, 6 runs (100 atoms): 757 to 1,033 s each on 4 vCPUs (AMD EPYC).", "r²SCAN+rVV10 dynamics in the DFT code, for one of a quench's four stages, 16 runs (100 atoms): 2,406 to 10,546 s each on 16 vCPUs (AMD EPYC, Intel Xeon).", "r²SCAN+rVV10 relaxation, 4 runs (100 atoms): 201 to 894 s each on 8 vCPUs (Intel Xeon).", "r²SCAN+rVV10 elastic constants in the DFT code, with the ions' moves proposed by the learned potential PET-MAD-S 1.6, 4 runs (100 atoms): 242 to 386 s each on 16 vCPUs (AMD EPYC, Intel Xeon).", "r²SCAN optical spectrum and HSE06 levels in the DFT code, 4 runs (100 atoms): 166 to 481 s each on 16 vCPUs (AMD EPYC, Intel Xeon).", "r²SCAN response to a field in the DFT code (100 atoms): 570 s on 16 vCPUs (Intel Xeon).", "r²SCAN+rVV10 force constants in the DFT code, along moves proposed by the learned potential PET-MAD-S 1.6 (100 atoms): 191 s on 16 vCPUs (AMD EPYC)."]}